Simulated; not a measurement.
{"formula": "BaO", "space_group": "P6_3/mmc", "property": "band gap under pressure", "method": {"name": "r²SCAN+rVV10, from cells of slightly less and more volume with the shape and atoms relaxed, at 0 K", "program": "dft", "known_error": "In our tests of r²SCAN on nine mostly stiff crystals without moments, the gap's dE/d ln V was on average 1.0 eV from the measured one and its dE/dP 7 meV per GPa, though a soft crystal's error per GPa can be many times that."}, "notes": ["The remaining notes are on the crystal's structure and ground state.", "A crystal with this formula and space group has been made, but this one began from another, predicted structure, and needn't have the same arrangement of atoms.", "The gap in r²SCAN+rVV10 is typically 20 to 30% too narrow, by our tests."], "caution": "Some of these results are doubtful; see the notes after them.", "values": {"gap_slope_with_pressure_meV_per_GPa": 3.1, "gap_slope_with_log_volume_eV": -0.2, "least_direct_gap_slope_with_log_volume_eV": -0.28, "hydrostatic_bulk_modulus_GPa": 63.0}, "measured": ["Measured on BaO (rock salt, Fm-3m): bulk modulus 73.97 GPa (296 K, adiabatic, Hill average of single-crystal constants, ultrasonic pulse).", "Measured on BaO (Fm-3m): bulk modulus 68.5 GPa.", "Measured on BaO (Fm-3m): bulk modulus 72 GPa (powder)."], "structure": {"cell": {"a": 4.519, "c": 5.553}, "sites": [["Ba", "2c", "1/3", "2/3", 0.25], ["O", "2d", "1/3", "2/3", 0.75]], "relaxed_in": "r²SCAN+rVV10", "starting_structure": "a calculated one from the Alexandria database"}, "ground_state": {"method": "r²SCAN+rVV10", "program": "dft", "energy_above_hull_meV_per_atom": 69, "band_gap_eV": 2.39, "magnetic_order": "none"}, "notes_on_the_results": {"notes": ["With 2% less and more volume (steps of 0.02 in ln V), and the shape and atoms relaxed, the pressure changes by +1.31 and −1.20 GPa, which is a bulk modulus of 63.0 GPa. Each 1% of volume changes a by 0.35% and c by 0.30%.", "The r²SCAN+rVV10 gap changes by +1 meV when squeezed and by −7 meV when stretched, so dE/d ln V is −0.20 eV and dE/dP is 3.1 meV per GPa. The two sides differ, so that slope is rough.", "The least direct gap changes by +4 meV when squeezed and by −7 meV when stretched, so its dE/d ln V is −0.28 eV and its dE/dP is 4.4 meV per GPa.", "A slope of under 1 eV in the volume is within the method's error, so even its sign is unsure.", "The remaining notes are on the crystal's structure and ground state.", "The crystal lies 69 meV per atom above another structure of this formula, a measured one (COD 9008599) in space group Fm-3m."]}, "run_times": {"this_property": ["r²SCAN+rVV10 relaxation in a fixed cell, 5 runs (4 atoms, 448 k-points, 1 step): 7 to 8 s each on 4 vCPUs (AMD EPYC), summing to 37 s.", "r²SCAN+rVV10 single point with band energies, 3 runs (4 atoms, 100 k-points, bands at 52 k-points): 6 s each on 4 vCPUs (AMD EPYC), summing to 18 s.", "Together these used 3.7 vCPU-minutes."]}}